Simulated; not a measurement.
{"formula": "CuAg12Au5", "space_group": "C2/m", "property": "orbital make-up of the electronic states", "method": {"name": "r²SCAN, with Löwdin's projections of the states", "program": "our DFT code", "known_error": "In our tests on 61 crystals, our DFT code and VASP agreed within 0.05 eV on a centre and 1 point on a share nine times in ten, but another choice of orbitals often changes a share by 10 to 60% of itself, and typically moves a centre by 0.1 eV, or by 0.3 for an early metal's d and 0.7 for a metal's p."}, "notes": ["Our DFT code projects the states on free atoms' orbitals, made orthogonal by Löwdin's method, and our own script averages over energy, so counts and shares are approximate.", "A shell's centre is the mean energy of the middle 80% of its filled states, over all its element's atoms, and its marks are the means around their 10% and 90% points. Its count includes its share of the bonds, so a formally empty shell has one too.", "Energies are from the Fermi level, and states are counted down to −12 eV. A shell may have gaps between its marks, so its centre is a mean and needn't be a level. Weight in a distant band can pull a mark far out, and the centre too.", "Densities of states are of both spins, and are converged to about 5%, except beside narrow peaks and in dips. Those at the Fermi level are averaged over about 0.1 eV, so beside a steep edge they take in its tail.", "These states are calculated without spin–orbit coupling, which would split Au 5d."], "caution": "Some of these results are doubtful; see the notes after them.", "values": {"filled_shells": {"Cu 3d": {"electrons_per_atom": 9.8, "centre_eV": -2.34, "lower_mark_eV": -3.8, "upper_mark_eV": -2.0}, "Ag 4d": {"electrons_per_atom": 9.9, "centre_eV": -4.73, "lower_mark_eV": -6.2, "upper_mark_eV": -3.1}, "Au 5d": {"electrons_per_atom": 9.8, "centre_eV": -4.36, "lower_mark_eV": -6.2, "upper_mark_eV": -2.8}}, "states_at_the_fermi_level_per_eV_per_atom": 0.23, "mean_states_per_eV_per_atom_in_ranges_from_the_fermi_level": {"−1.5 to 0 eV": 0.24, "−0.3 to 0 eV": 0.26, "0 to 0.3 eV": 0.25, "0 to 1.5 eV": 0.25}, "shares_at_the_fermi_level_percent": {"Ag 4d": 11, "Au 5d": 7, "Cu 3d": 2, "the rest": 80}, "states_at_the_fermi_level_per_eV_per_atom_of_its_element": {"Cu 3d": 0.073, "Ag 4d": 0.037, "Au 5d": 0.06}}, "structure": {"cell": {"a": 14.915, "b": 8.662, "c": 5.012, "beta": 108.63}, "sites": [["Cu", "2a", 0, 0, 0], ["Ag", "4g", 0, 0.3279, 0], ["Ag", "4h", 0, 0.1637, 0.5], ["Ag", "8j", 0.1645, 0.1647, 0.3332], ["Ag", "8j", 0.1673, 0.3334, 0.8337], ["Au", "2d", 0, 0.5, 0.5], ["Au", "4i", 0.1615, 0, 0.8393], ["Au", "4i", 0.3328, 0, 0.6683]], "relaxed_in": "r²SCAN", "starting_structure": "a calculated one from the Alexandria database"}, "ground_state": {"method": "r²SCAN", "program": "our DFT code", "energy_above_hull_meV_per_atom": 24, "magnetic_order": "none"}, "notes_on_the_results": {"notes": ["Within 1.5 eV of the Fermi level the density of states, per eV and atom and averaged over about 0.1 eV, is highest (0.26) at +1.40 eV. Within 1.5 eV of the Fermi level it is lowest (0.23) at the Fermi level.", "The rest of the states lies in shells that aren't named, such as most elements' outer s, or in no orbital, as between the atoms. At the Fermi level it is so large that the named shells are a poor description. Most metals' empty p shells aren't projected on, so their neighbours' counts and shares take in part of that weight."]}, "run_times": {"this_property": ["Our DFT code, r²SCAN single point with density of states (18 atoms, 200 k-points, 1,134-point k-mesh for the density of states): 3.8 min on 16 vCPUs (Intel Xeon)."]}}